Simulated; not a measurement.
{"property": "XPS core-level shifts at a defect", "host": "hafnon, HfSiO₄", "formula": "HfSiO4", "space_group": "I4_1/amd", "defect": "a vacancy of Hf next to a vacancy of O", "symbol": "v_Hf–v_O(-2)", "charge": -2, "series": ["Core-level shifts of the host's atoms around native defects in hafnon, HfSiO₄"], "method": "Every value is calculated by DFT, and not measured, in the plane-wave PAW program VASP 6.6.1. The cell has 180 sites, on a lattice from r²SCAN in our DFT code, with one mean-value k-point, a cutoff of 410 eV and the PAW files Hf_sv_GW, O and Si_GW. The start is the lowest state of this charge in an earlier search of many sites, shapes and spins, in r²SCAN and HSE06. Its relaxation is in the meta-GGA r²SCAN, as a closed shell. That state's bonds, charges and core levels are used to choose at most three atoms, within 5.5 Å of the defect. On that structure, r²SCAN, the screened hybrid HSE06 and the GGA PBEsol give each one's binding energy as the difference of two total energies (ΔSCF), without and with a whole core hole. Its electron leaves the cell, the valence electrons relax, and the atoms and the other core electrons are held. The hole has no spin, and there is no spin–orbit coupling. Such an energy holds a constant of the PAW file, so only its shift is given, from a reference in the same supercell. Our own code aligns each cell with the perfect one by its far atoms' core levels, and takes out the potential of a charged defect's images, as Kumagai and Oba's point charges (Phys. Rev. B 89, 195205) in the crystal's calculated static permittivity. Bader charges are from critic2, with the smooth valence density summed in the whole density's basins, so they can differ from all-electron ones. The warm-ups start from neutral atoms' density, which in a charged cell draws a harmless warning from VASP's mixer (BRMIX).", "definitions": "A positive shift is to a higher binding energy. It's that between two peaks of one sample, with one Fermi level, in the limit of few defects. A defect that moves the Fermi level also moves all the peaks together, which isn't counted. A charged defect's own potential is counted, with no screening by free carriers or by a nearby defect of the other sign. The initial-state part is from the Kohn–Sham core level in the ground state, and the screening part is the rest, which is negative where the electrons screen the hole better than at the reference. The final state is the one that an SCF with a closed shell reached, and there are no satellites, widths or intensities. Few atoms lie beside a dilute defect, so a shift doesn't show that its peak could be seen. A small v is a vacancy.", "lab_check": "This method missed its lab check, whose mark was a mean miss of 25%. On 36 shifts of a host's atom with one or two known bonds changed, r²SCAN's mean miss was 0.63 eV, or 56% of the measured shifts' mean size (59% in HSE06 and 52% in PBEsol). Of the 34 that were measured at 0.3 eV or more, it gave 33 the right sign and 1 almost no shift, but it gave the smaller shift of Si–H in silicon the wrong sign. All are lines of O, C, Si, Ge or As, so no metal's line was checked, and none was measured at a lone defect in a bulk crystal. They are of the same bond at a surface, at an interface or in a film, where its strain, screening and charge differ. Our shift was too large in 13 of the 14 where our defect was charged (mostly O–H), and too small in 15 of the 22 where it was neutral. On 6 shifts between two forms of a guest, mostly in heavily doped or implanted samples, r²SCAN's mean miss was 2.55 eV (89%), with every sign right. Most of that miss is from two shifts in SiO₂ between forms of opposite charge, which it made about 2.5 times too large.", "known_error": "In our tests in r²SCAN, a cell about twice as large moved 35 shifts at 16 charged defects by a mean 0.02 eV (1.5% of their mean size) and at most 0.08, and 12 shifts at 6 neutral ones by a mean 0.04 eV (6%) and at most 0.15, at a deep defect in silicon. A cutoff of 600 eV with harder PAW files for the light elements moved 20 shifts by a mean 0.01 eV (0.7%). Like atoms' core levels in the perfect cells differ by up to 0.04 eV, and mostly by under 0.01, so a shift of under 0.1 eV means little. Searching 61 defects again, with three times the random moves, found a lower state at 7 of their 183 stable charges (4%).", "notes": ["In our tests on a few gas molecules, this PAW file for Hf, with its frozen core, made Hf 4f shifts from the HfO₂ molecule's line about 0.3 eV (19%) larger than all-electron ΔSCF's in PySCF."], "lines": [{"line": "O 1s", "atom": "O17", "which": "the O whose bonds the defect changes most, or one of several such, which is on or near a site of its own, 4.2 Å from the nearest part of the defect", "neighbours_in_r²SCAN": "2 Si at 1.65 to 1.76 Å and 1 Hf at 2.31 Å", "Bader_charge_in_r²SCAN_e": -1.61, "against": "the line of O in the perfect crystal", "shift_eV": {"r²SCAN": 0.97, "HSE06": 0.97, "PBEsol": 0.86}, "agreement_between_methods": "The three methods agree on the sign. They span 0.11 eV, or 12% of their mean size.", "parts_in_r²SCAN_eV": {"initial_state": 0.77, "screening": 0.2}, "alignment_and_images_included_in_r²SCAN_eV": -0.7, "reference_sites_in_r²SCAN": [{"neighbours": "1 Si at 1.62 Å and 2 Hf at 2.12 to 2.26 Å", "Bader_charge_e": -1.48}]}, {"line": "Hf 4f", "atom": "Hf4", "which": "the Hf whose bonds the defect changes most, or one of several such, which is on or near a site of its own, 2.3 Å from the nearest part of the defect", "neighbours_in_r²SCAN": "7 O at 1.97 to 2.42 Å", "Bader_charge_in_r²SCAN_e": 2.71, "against": "the line of Hf in the perfect crystal", "shift_eV": {"r²SCAN": -0.42, "HSE06": -0.4, "PBEsol": -0.4}, "agreement_between_methods": "The three methods agree on the sign. They span 0.02 eV, or 5% of their mean size.", "parts_in_r²SCAN_eV": {"initial_state": -0.46, "screening": 0.04}, "alignment_and_images_included_in_r²SCAN_eV": -0.75, "reference_sites_in_r²SCAN": [{"neighbours": "8 O at 2.12 to 2.26 Å", "Bader_charge_e": 2.74}]}, {"line": "O 1s", "atom": "O2", "which": "of the O at and around the defect, the one with the largest initial-state shift, which is on or near a site of its own, 2.2 Å from the nearest part of the defect", "neighbours_in_r²SCAN": "1 Si at 1.58 Å and 1 Hf at 2.06 Å", "Bader_charge_in_r²SCAN_e": -1.45, "against": "the line of O in the perfect crystal", "shift_eV": {"r²SCAN": -1.98, "HSE06": -2.01, "PBEsol": -1.9}, "agreement_between_methods": "The three methods agree on the sign. They span 0.11 eV, or 6% of their mean size.", "parts_in_r²SCAN_eV": {"initial_state": -2.01, "screening": 0.03}, "alignment_and_images_included_in_r²SCAN_eV": -0.75, "reference_sites_in_r²SCAN": [{"neighbours": "1 Si at 1.62 Å and 2 Hf at 2.12 to 2.26 Å", "Bader_charge_e": -1.48}]}], "structure_in_r²SCAN": {"shape": "An 8-fold site of Hf is empty. A 3-fold site of O is empty. The two empty sites are 2.12 Å apart. Of the host's other atoms, these have drawn together: Si–O from 3.30 to 1.76 Å. Of the host's other atoms, these have drawn apart: O–Hf from 2.26 to 3.16 Å.", "largest_force_eV_per_Å": 0.02, "nearest_and_most_shifted_atoms": {"columns": "atom, x, y and z (Å from the defect's middle), Bader charge (e), and initial-state shift (eV; Hf 4f, O 1s and Si 2p) from its own site in the perfect crystal, or for one of the defect's own atoms from its reference", "rows": ["O1 -2.167 0.971 0.566 -1.45 -1.98", "O2 2.169 1.018 0.573 -1.45 -2.01", "O3 0.019 3.215 -0.173 -1.44 -2.00", "Hf4 -0.002 -2.241 1.806 +2.71 -0.46", "O5 0.000 -3.459 -0.291 -1.52 +0.13", "O6 -0.010 -0.317 2.218 -1.44 -1.28", "Si7 -0.005 -2.921 -1.793 +3.16 +0.08", "O8 -1.337 1.020 -1.945 -1.45 -1.77", "O9 1.342 1.020 -1.945 -1.46 -1.77", "O10 -0.044 2.383 2.365 -1.45 -1.70", "O11 -1.250 -2.077 -2.341 -1.48 -0.51", "O12 1.244 -2.086 -2.350 -1.48 -0.47", "O13 2.018 -2.211 1.255 -1.49 -0.37", "O14 -2.023 -2.224 1.256 -1.49 -0.36", "Si15 -0.015 1.004 3.136 +3.19 -0.99", "Si16 0.003 1.072 -2.771 +3.20 -1.21", "O17 -0.009 -4.042 -3.153 -1.61 +0.77"]}, "primitive_cell_Å": ["3.2906 3.2906 2.9854", "-3.2906 -3.2906 2.9854", "3.2906 -3.2906 -2.9854"], "supercell_matrix": [[3, 1, 1], [-1, 0, 2], [-2, -3, -2]], "nearest_image_Å": 13.7}, "run_times": ["r²SCAN relaxation in VASP, with core levels and a triplet's single point (178 atoms): 2,211 s on 16 vCPUs (AMD EPYC).", "r²SCAN relaxation of the perfect cell in VASP, with core levels (180 atoms): 632 s on 16 vCPUs (AMD EPYC).", "r²SCAN single point in VASP, and its Bader charges in critic2, 2 runs (178 to 180 atoms): 389 to 567 s each on 16 vCPUs (AMD EPYC, Intel Xeon).", "r²SCAN single points without a core hole and with each, in VASP, from a semilocal warm-up, 3 runs (178 to 180 atoms): 908 to 2,171 s each on 16 vCPUs (AMD EPYC).", "HSE06 single point without a core hole, in VASP, from a semilocal warm-up, 2 runs (178 to 180 atoms): 2,245 to 2,858 s each on 16 vCPUs (AMD EPYC).", "HSE06 single point with a core hole, in VASP, from a semilocal warm-up, 5 runs (178 to 180 atoms): 2,060 to 3,646 s each on 16 vCPUs (AMD EPYC, Intel Xeon).", "PBEsol single points without a core hole and with each, in VASP, from a semilocal warm-up, 3 runs (178 to 180 atoms): 298 to 1,212 s each on 16 vCPUs (AMD EPYC).", "PBEsol single point without a core hole, in VASP, from a semilocal warm-up (180 atoms): 259 s on 16 vCPUs (AMD EPYC)."]}